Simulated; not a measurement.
{"material": "amorphous SiO₂/largely crystalline HfO₂ with an oxide layer of Tb", "family": "dipole layers between amorphous silica and largely crystalline hafnia", "design": {"dopant": "Tb", "codopant": null, "share": 50}, "added_cations_1e14_per_cm2": {"Tb": 7.26}, "method": "Learned potentials made this structure. NEP89 quenched the two films, and PET-MAD relaxed them, and then, with every mass set to 25 u, melted the middle of the stack at 5000 K, held it at 3200 K for 4.5 ps, cooled it to 1400 K in 9 ps and then to 100 K, and relaxed it. r²SCAN in our DFT code at 500 eV (PAW, Γ point, dipole correction) then relaxed it for up to 12 steps, towards 0.12 eV/Å. Atoms tagged 0 stayed where the potentials put them, and those tagged 2 moved as one body. The undoped stacks' and crystalline oxides' values were calculated beforehand in our DFT code, with the same PAW files. A threshold shift is the vacuum step of a blank, which is the same stack with a layer of HfO₂, less this stack's. The learned potential is poor for open 4f shells, so it melted Y in place of Tb, and only the DFT relaxation tells the two apart. There Tb is trivalent, with its 4f electrons held in the core, so their levels are left out of the gap.", "check_against_measurements": "This method missed its check: for six elements, differences between mean shifts were 0.32 V off, where 0.25 was allowed and predicting no change gives 0.44. That supports a large change's direction, and not its size. The other quantities are unchecked. No measured shift was compared for Tb.", "limits": "There is no silicon channel, gate metal or fixed charge, and the layer was put at the interface by hand. The potentials have no explicit long-range electrostatics. PET-MAD's energies favour large dipoles more than r²SCAN's do, so it probably exaggerates differences between layers. The slab's free faces can set its gap. The melt's height is fixed by an assumed volume for each oxide, which the added thickness mostly repeats.", "note": "This is one small glass. Its step scatters from glass to glass by 0.6 to 1.2 V, depending on the layer, so only the mean of many is a prediction. A state's shares are as our DFT code divides it among the atoms, and another division would give other shares.", "caution": "Some of these results are doubtful; see the notes after them.", "zero_of_the_shifts": "The blank only adds HfO₂ to HfO₂, which should shift nothing, yet its vacuum step lies 0.26 ± 0.05 V from that of the stack with no layer, for an unknown cause. So the zero of these shifts is unsure by about that much, and those from the blank were mostly more negative than the measured ones.", "threshold_shift_of_all_cells_V": {"mean": -0.387, "standard_error": 0.08, "cells": 128, "mean_from_the_stack_with_no_layer": -0.123}, "r2SCAN": {"vacuum_step_hafnia_less_silica_eV": -1.259, "slab_gap_eV": 4.545, "highest_filled_state_shares": {"Si": 0.0, "O": 0.95, "Hf": 0.05, "Tb": 0.0}, "lowest_empty_state_shares": {"Si": 0.0, "O": 0.39, "Hf": 0.6, "Tb": 0.0}, "threshold_shift_V": 0.011, "largest_force_left_eV_per_angstrom": 0.281, "dopants": {"Tb": {"effective_coordination_number": 5.38, "oxygen_bond_angstrom": 2.281, "share_of_its_oxygens_on_Si": 0.69, "share_of_its_oxygens_on_Hf": 0.41}}, "Si_O_Si_bridges": 39, "oxygens_on_one_Si": 19, "O_O_bonds": 0}, "structure_from_the_learned_potentials": {"cell_angstrom": [10.5, 10.5, 29.0], "elements": "Si O O O O O O Si O Si O O Si O Si Si O O O O O O O Si O Si Si Si O Si O O Si O Si O O O Si Si O O O O O O Si Si O O O O O O Si Si O O O O O Si Si O O O O Si O Si O Si Hf O O Hf O O Hf Hf Hf O O Hf O O Hf O O O O O O Hf Hf O O Hf O O O O O O O O Hf O O Hf O O Hf Hf O O Hf O O O O O O Hf O Hf O O O Hf O O O Hf Hf Hf Hf O O O O O Hf Hf O O Tb O O Tb Tb O O Tb O O O Tb Tb O Tb O Tb O", "tags": "11101010101011101001100101010110001111101001011000011100110100110100000121111222111222112121221211121112111222122122121122212111121221212121222211111111111111111111", "positions_angstrom": [[8.189, 1.967, 15.366], [2.797, 8.072, 11.972], [9.423, 6.225, 16.39], [4.388, 4.452, 6.084], [9.384, 0.126, 11.07], [7.135, 4.186, 6.017], [2.383, 2.379, 11.822], [8.097, 5.47, 6.393], [6.838, 0.164, 12.124], [2.338, 1.19, 5.829], [4.429, 0.682, 11.634], [5.652, 2.505, 7.462], [5.768, 7.466, 9.631], [7.272, 6.795, 9.661], [6.857, 3.294, 13.438], [0.326, 8.301, 8.454], [5.8, 8.285, 12.973], [5.387, 7.601, 8.062], [7.51, 8.94, 6.995], [6.324, 1.437, 9.831], [8.448, 3.077, 13.272], [2.685, 3.723, 7.796], [7.8, 0.941, 7.586], [1.39, 3.491, 11.064], [9.202, 10.196, 5.44], [5.919, 1.274, 11.384], [0.176, 9.542, 5.771], [9.041, 6.99, 15.023], [9.549, 5.746, 5.692], [3.018, 1.134, 11.016], [0.242, 8.505, 11.738], [5.148, 8.707, 5.8], [6.307, 1.23, 8.233], [0.181, 9.492, 7.385], [1.711, 8.813, 11.08], [7.701, 1.149, 16.706], [9.524, 8.422, 9.439], [5.01, 6.466, 10.633], [7.363, 5.221, 9.128], [5.132, 10.328, 6.056], [6.614, 2.484, 14.881], [1.743, 5.409, 5.856], [5.978, 4.854, 8.298], [2.109, 4.894, 10.964], [0.517, 6.892, 7.663], [3.376, 1.632, 9.507], [2.923, 5.868, 15.135], [0.481, 6.482, 6.089], [0.49, 7.967, 5.304], [2.345, 2.781, 5.371], [3.814, 0.568, 5.511], [5.935, 8.924, 10.353], [1.61, 8.444, 9.48], [0.084, 3.484, 12.009], [2.765, 4.144, 6.226], [6.256, 7.944, 6.731], [7.697, 4.522, 10.526], [1.881, 5.115, 14.196], [8.501, 5.274, 7.968], [6.466, 4.856, 13.62], [6.557, 0.323, 5.394], [7.849, 10.387, 6.324], [6.579, 9.087, 11.852], [1.945, 10.437, 11.16], [1.267, 0.123, 5.199], [1.088, 2.771, 9.596], [5.297, 0.058, 7.682], [2.272, 2.344, 8.542], [1.971, 1.234, 7.412], [5.749, 4.013, 6.908], [7.004, 6.656, 6.113], [9.421, 9.049, 10.942], [9.975, 2.086, 23.366], [4.148, 6.436, 14.181], [6.922, 3.843, 20.073], [0.792, 5.63, 19.692], [9.52, 2.163, 19.199], [3.577, 3.834, 23.792], [2.135, 7.333, 22.271], [4.726, 5.583, 23.359], [3.215, 3.727, 17.919], [4.885, 7.686, 19.34], [2.29, 7.214, 15.831], [9.973, 5.585, 23.374], [5.975, 5.584, 21.774], [6.017, 0.333, 23.74], [0.855, 2.054, 19.561], [1.708, 3.834, 20.122], [8.826, 7.336, 23.801], [9.866, 8.42, 15.047], [8.829, 0.342, 23.8], [1.551, 0.235, 20.04], [8.826, 3.834, 23.796], [4.724, 9.08, 23.364], [0.911, 8.843, 19.544], [0.725, 9.078, 21.789], [0.82, 2.167, 14.398], [5.513, 1.263, 16.625], [7.085, 5.705, 17.861], [0.768, 3.836, 23.739], [7.35, 7.314, 20.072], [8.767, 0.751, 14.463], [3.94, 2.528, 19.347], [3.253, 9.082, 21.977], [10.054, 7.343, 19.941], [7.46, 7.43, 15.152], [1.03, 8.882, 16.265], [8.504, 2.086, 21.977], [0.769, 0.335, 23.739], [7.39, 7.335, 22.267], [9.198, 6.086, 13.675], [3.577, 7.333, 23.791], [9.976, 9.084, 23.376], [6.049, 5.732, 19.635], [8.504, 9.087, 21.99], [3.249, 5.584, 21.975], [8.8, 7.048, 18.333], [0.732, 2.084, 21.783], [5.346, 0.253, 18.351], [7.029, 0.388, 20.202], [0.723, 5.588, 21.787], [3.256, 2.082, 21.982], [6.018, 3.84, 23.739], [5.796, 2.023, 19.652], [3.578, 0.331, 23.795], [6.293, 9.155, 19.404], [5.784, 10.148, 15.455], [0.423, 0.235, 16.654], [1.978, 5.542, 18.064], [7.391, 0.336, 22.272], [2.108, 7.288, 20.095], [8.502, 5.586, 21.986], [6.017, 7.33, 23.735], [3.446, 7.086, 18.013], [7.388, 3.836, 22.267], [1.789, 1.395, 15.896], [4.724, 2.083, 23.371], [4.367, 5.253, 18.775], [5.978, 2.09, 21.789], [10.233, 8.502, 17.827], [0.767, 7.336, 23.749], [5.978, 9.079, 21.782], [2.139, 3.833, 22.266], [2.14, 0.332, 22.268], [4.811, 7.546, 16.561], [6.016, 2.655, 12.215], [7.564, 6.057, 12.033], [7.537, 8.716, 17.904], [2.272, 8.763, 17.983], [3.465, 6.077, 12.031], [8.355, 3.519, 18.06], [3.774, 4.959, 16.214], [9.026, 3.254, 15.881], [5.961, 5.891, 15.821], [9.576, 5.139, 18.848], [3.714, 2.168, 16.4], [1.506, 2.604, 17.655], [10.387, 4.213, 14.188], [4.31, 8.721, 14.678], [6.164, 2.838, 17.813], [7.94, 9.58, 15.867], [8.105, 8.376, 11.74], [9.93, 1.426, 12.656], [2.536, 10.048, 15.278]]}, "structure_after_r2SCAN": {"cell_angstrom": [10.5, 10.5, 29.0], "elements": "Si O O O O O O Si O Si O O Si O Si Si O O O O O O O Si O Si Si Si O Si O O Si O Si O O O Si Si O O O O O O Si Si O O O O O O Si Si O O O O O Si Si O O O O Si O Si O Si Hf O O Hf O O Hf Hf Hf O O Hf O O Hf O O O O O O Hf Hf O O Hf O O O O O O O O Hf O O Hf O O Hf Hf O O Hf O O O O O O Hf O Hf O O O Hf O O O Hf Hf Hf Hf O O O O O Hf Hf O O Tb O O Tb Tb O O Tb O O O Tb Tb O Tb O Tb O", "tags": "11101010101011101001100101010110001111101001011000011100110100110100000121111222111222112121221211121112111222122122121122212111121221212121222211111111111111111111", "positions_angstrom": [[8.341, 1.578, 15.006], [2.687, 8.24, 11.977], [9.631, 5.715, 16.008], [4.388, 4.452, 6.084], [9.056, 0.142, 10.663], [7.135, 4.186, 6.017], [2.551, 2.764, 11.634], [8.097, 5.47, 6.393], [6.696, 0.008, 12.176], [2.338, 1.19, 5.829], [4.357, 0.744, 11.663], [5.652, 2.505, 7.462], [5.626, 7.415, 9.618], [7.111, 6.717, 9.762], [6.942, 3.014, 13.368], [0.326, 8.301, 8.454], [5.932, 7.9, 12.768], [5.387, 7.601, 8.062], [7.51, 8.94, 6.995], [6.301, 1.327, 9.829], [8.51, 2.593, 13.297], [2.685, 3.723, 7.796], [7.8, 0.941, 7.586], [1.218, 3.529, 10.931], [9.202, 10.196, 5.44], [5.895, 1.159, 11.367], [0.176, 9.542, 5.771], [9.203, 6.588, 14.728], [9.549, 5.746, 5.692], [3.032, 1.356, 11.015], [0.153, 8.943, 11.731], [5.148, 8.707, 5.8], [6.307, 1.23, 8.233], [0.181, 9.492, 7.385], [1.661, 9.07, 11.091], [7.853, 0.752, 16.396], [9.52, 8.251, 9.414], [4.622, 6.472, 10.393], [7.359, 5.193, 9.148], [5.132, 10.328, 6.056], [6.668, 2.08, 14.709], [1.743, 5.409, 5.856], [5.978, 4.854, 8.298], [1.534, 5.054, 10.734], [0.517, 6.892, 7.663], [3.409, 1.662, 9.471], [3.033, 5.476, 14.755], [0.481, 6.482, 6.089], [0.49, 7.967, 5.304], [2.345, 2.781, 5.371], [3.814, 0.568, 5.511], [5.857, 8.878, 10.321], [1.56, 8.626, 9.513], [0.015, 3.168, 11.916], [2.765, 4.144, 6.226], [6.256, 7.944, 6.731], [7.703, 4.481, 10.533], [1.9, 4.872, 13.809], [8.501, 5.274, 7.968], [6.691, 4.565, 13.672], [6.557, 0.323, 5.394], [7.849, 10.387, 6.324], [6.587, 8.948, 11.769], [1.855, 10.724, 11.225], [1.267, 0.123, 5.199], [1.028, 2.676, 9.529], [5.297, 0.058, 7.682], [2.272, 2.344, 8.542], [1.971, 1.234, 7.412], [5.749, 4.013, 6.908], [7.004, 6.656, 6.113], [9.307, 9.087, 10.778], [10.106, 1.572, 23.041], [4.167, 6.124, 13.768], [7.056, 3.335, 19.771], [0.967, 5.112, 19.368], [9.741, 1.606, 18.92], [3.708, 3.321, 23.468], [2.266, 6.82, 21.946], [4.856, 5.069, 23.034], [3.452, 3.247, 17.494], [5.033, 7.153, 19.086], [2.431, 6.769, 15.585], [10.104, 5.072, 23.049], [6.106, 5.07, 21.449], [6.148, -0.181, 23.415], [1.076, 1.551, 19.234], [1.833, 3.341, 19.844], [8.956, 6.823, 23.476], [10.034, 8.005, 14.773], [8.96, -0.172, 23.476], [1.747, -0.272, 19.738], [8.957, 3.32, 23.471], [4.855, 8.567, 23.039], [1.04, 8.362, 19.237], [0.856, 8.565, 21.464], [0.97, 1.795, 14.141], [5.679, 0.791, 16.314], [7.335, 5.215, 17.605], [0.899, 3.323, 23.414], [7.506, 6.795, 19.761], [8.932, 0.291, 14.188], [4.06, 2.115, 19.032], [3.384, 8.568, 21.652], [10.21, 6.829, 19.639], [7.618, 6.993, 14.869], [1.182, 8.46, 15.975], [8.635, 1.573, 21.652], [0.9, -0.178, 23.414], [7.521, 6.822, 21.942], [9.368, 5.767, 13.334], [3.708, 6.82, 23.466], [10.107, 8.571, 23.051], [6.21, 5.241, 19.32], [8.634, 8.574, 21.665], [3.38, 5.07, 21.65], [8.978, 6.551, 18.049], [0.862, 1.571, 21.458], [5.464, -0.229, 18.063], [7.18, -0.121, 19.878], [0.854, 5.074, 21.462], [3.386, 1.569, 21.657], [6.149, 3.326, 23.414], [5.892, 1.519, 19.346], [3.708, -0.182, 23.47], [6.424, 8.668, 19.093], [5.975, 9.683, 15.184], [0.563, -0.199, 16.404], [2.221, 5.029, 17.776], [7.522, -0.177, 21.948], [2.253, 6.796, 19.761], [8.633, 5.073, 21.661], [6.148, 6.816, 23.41], [3.573, 6.646, 17.746], [7.519, 3.323, 21.942], [1.913, 0.966, 15.606], [4.855, 1.57, 23.046], [4.71, 4.802, 18.125], [6.109, 1.576, 21.464], [10.364, 8.034, 17.527], [0.898, 6.822, 23.424], [6.109, 8.566, 21.457], [2.27, 3.32, 21.941], [2.271, -0.181, 21.943], [4.923, 7.128, 16.303], [6.083, 2.576, 12.098], [7.505, 6.014, 12.112], [7.68, 8.217, 17.628], [2.403, 8.323, 17.696], [3.066, 6.101, 11.76], [8.516, 2.952, 17.809], [3.871, 4.453, 15.706], [9.195, 2.793, 15.686], [6.086, 5.422, 15.743], [9.791, 4.637, 18.473], [3.877, 1.682, 16.07], [1.694, 2.18, 17.335], [10.456, 3.867, 14.088], [4.415, 8.314, 14.445], [6.267, 2.365, 17.538], [8.152, 9.173, 15.63], [8.13, 8.334, 11.66], [10.054, 1.034, 12.38], [2.649, 9.624, 15.001]]}, "notes_on_the_results": {"known_limit": "Where our DFT code holds a lanthanide's 4f shell in the core, it uses pslibrary's PAW files with an added f projector. That projector was set by agreement with VASP, so a repeat in VASP isn't wholly independent. "}, "run_times": ["melt and quench of 2 cells with the learned potential PET-MAD, 64 runs (164 atoms): 2,140 to 5,360 s each on 4 vCPUs (AMD EPYC, Intel Xeon).", "r²SCAN relaxation in our DFT code, 128 runs (164 atoms): 125 to 1,209 s each on 16 vCPUs (AMD EPYC, Intel Xeon).", "HSE06 single point in our DFT code, 4 runs (164 atoms): 485 to 1,834 s each on 16 vCPUs (AMD EPYC, Intel Xeon)."]}